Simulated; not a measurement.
{"formula": "La2O2(SO4)", "space_group": "C2/c", "property": "relaxed structure and ground state", "method": {"name": "revPBE", "program": "dft", "in_general": "The crystal is relaxed with density functional theory in a plane-wave PAW code, using revPBE, a GGA functional, with spin. DFT starts from a learned potential's guess (PET-MAD or PET-OMat) where that lies near the starting structure, and from the starting structure too where the guess goes far. A few collinear magnetic orders are tried wherever a moment survives, and the relaxation keeps the starting symmetry unless such an order lowers it. All this is at 0 K, for perfectly ordered crystals, without zero-point energy, spin–orbit coupling, a Hubbard U or long-range dispersion forces."}, "values": {"volume_Å3_per_atom": 14.44, "density_g_per_cm3": 5.19, "formation_energy_eV_per_atom": -2.541, "band_gap_eV": 4.64, "least_direct_gap_eV": 4.77, "magnetic_order": "none"}, "structure": {"cell": {"a": 14.604, "b": 4.361, "c": 8.542, "beta": 107.18}, "sites": [["La", "8f", 0.1688, 0.0036, 0.0842], ["S", "4e", 0, 0.4366, 0.25], ["O", "8f", 0.0007, 0.2345, 0.3935], ["O", "8f", 0.0889, 0.3727, 0.7938], ["O", "8f", 0.248, 0.4869, 0.6241]], "relaxed_in": "revPBE", "starting_structure": "a calculated one from the Materials Project", "before_relaxation": {"space_group": "C2/c", "cell": {"a": 14.371, "b": 4.28, "c": 8.373, "beta": 107.07}, "sites": [["La", "8f", 0.1673, 0.0059, 0.0836], ["S", "4e", 0, 0.442, 0.25], ["O", "8f", 0.0009, 0.2387, 0.3939], ["O", "8f", 0.0887, 0.3661, 0.7932], ["O", "8f", 0.2473, 0.4868, 0.6236]]}}, "notes_on_the_results": {"notes": ["Relaxed La₂O₂(SO₄): space group C2/c, 18 atoms in the primitive cell, 14.44 Å³ per atom, 5.19 g/cm³", "Neighbours: La has 8 O at 2.41 to 2.91 Å [1 more O at 3.42 Å]. S has 4 O (2 at 1.49 and 2 at 1.51 Å). O1 has 1 S at 1.51 Å and 2 La at 2.72 and 2.73 Å. O2 has 1 S at 1.49 Å and 2 La at 2.90 and 2.91 Å. O3 has 4 La (1 at 2.41, 2 at 2.43 and 1 at 2.48 Å). The shortest La–La distance is 3.79 Å.", "Formation energy: −2.541 eV per atom, from double hcp La (space group P6_3/mmc), orthorhombic S₈ (space group Fddd) and O₂ molecules.", "Magnetism: no moments survive from a start with parallel spins.", "Band gap (revPBE): 4.64 eV, indirect, from a point near k = (0.44, 0.31, −0.33) to Γ. The least direct gap is 4.77 eV, at a point near k = (0.27, 0.28, −0.36). Here k is in the reciprocal axes of the conventional cell."]}, "run_times": {"this_calculation": ["revPBE single point, 2 runs (18 atoms): 33 s (36 k-points, spin-polarised) and 45 s (144 k-points) on 4 vCPUs (Intel Xeon).", "revPBE relaxation (18 atoms, 36 k-points, 7 steps): 31 s on 4 vCPUs (Intel Xeon).", "revPBE single point with band energies (18 atoms, 36 k-points, bands at 99 k-points): 20 s on 16 vCPUs (Intel Xeon).", "revPBE single point with band energies, 2 runs (18 atoms, 36 k-points): 8 s (bands at 15 k-points) and 11 s (bands at 50 k-points) on 4 vCPUs (AMD EPYC).", "Together these used 14 vCPU-minutes."]}}